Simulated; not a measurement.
{"formula": "BaLa5Cr5TiO18", "space_group": "P3", "property": "relaxed structure and formation energy", "method": {"name": "r²SCAN+U (U = 1 eV on Cr and 1.4 eV on Ti)", "program": "dft", "known_error": "On oxides and halides with a U in our tests, it missed measured formation enthalpies by 0.03 eV per atom and volumes by 1% on average. Its competing phases and elements may have used any of our builds. Put on one zero, their energies agreed within 0.13 meV per atom in nine of ten, but about one magnetic run in fifty ended in another state."}, "notes": ["The hull is built from a list of measured and predicted phases of these elements, in the same method. Most of those were relaxed by a learned potential and then loosely by DFT, which in a few left the potential's cell as it was.", "The energies of the metals with a U, and of O₂, F₂ and Cl₂, each have a shift that is fitted to measured formation enthalpies.", "A label such as Ba1 counts that element's sites, in the structure's order.", "The formation energy is relative to bcc Ba, double hcp La, Cr's fitted energy, Ti's fitted energy and O₂'s fitted energy.", "In our tests on oxides, the gap in r²SCAN with a U missed measured ones by 0.5 eV on average, and was about as often too wide as too narrow.", "r²SCAN+U can choose the wrong magnetic order, or give one to a crystal that really has none."], "caution": "Some of these results are doubtful; see the notes after them.", "structure": {"cell": {"a": 5.551, "c": 26.812}, "sites": [["Ba", "1a", 0, 0, 0], ["Ba", "1b", "1/3", "2/3", 0.1711], ["La", "1a", 0, 0, 0.2569], ["La", "1a", 0, 0, 0.5044], ["La", "1a", 0, 0, 0.7518], ["La", "1b", "1/3", "2/3", 0.4221], ["La", "1b", "1/3", "2/3", 0.6694], ["La", "1b", "1/3", "2/3", 0.915], ["La", "1c", "2/3", "1/3", 0.0838], ["La", "1c", "2/3", "1/3", 0.3394], ["La", "1c", "2/3", "1/3", 0.587], ["La", "1c", "2/3", "1/3", 0.8352], ["Cr", "1a", 0, 0, 0.129], ["Cr", "1a", 0, 0, 0.3804], ["Cr", "1a", 0, 0, 0.6278], ["Cr", "1a", 0, 0, 0.8756], ["Cr", "1b", "1/3", "2/3", 0.2979], ["Cr", "1b", "1/3", "2/3", 0.5454], ["Cr", "1b", "1/3", "2/3", 0.7926], ["Cr", "1c", "2/3", "1/3", 0.4629], ["Cr", "1c", "2/3", "1/3", 0.7104], ["Cr", "1c", "2/3", "1/3", 0.9588], ["Ti", "1b", "1/3", "2/3", 0.0434], ["Ti", "1c", "2/3", "1/3", 0.2123], ["O", "3d", 0.0005, 0.4376, 0.5039], ["O", "3d", 0.0008, 0.563, 0.7512], ["O", "3d", 0.1036, 0.7707, 0.5864], ["O", "3d", 0.1065, 0.3321, 0.3387], ["O", "3d", 0.1076, 0.3343, 0.8342], ["O", "3d", 0.1203, 0.7852, 0.0867], ["O", "3d", 0.3334, 0.2291, 0.4215], ["O", "3d", 0.3336, 0.1041, 0.6689], ["O", "3d", 0.3349, 0.1456, 0.1727], ["O", "3d", 0.3428, 0.2304, 0.915], ["O", "3d", 0.4498, 0.4394, 0.258], ["O", "3d", 0.4777, 0.0002, 0.0031]], "relaxed_in": "r²SCAN+U (U = 1 eV on Cr and 1.4 eV on Ti)", "before_relaxation": {"source": "a calculated one from the Materials Project", "space_group": "P1", "cell": {"a": 5.562, "b": 5.566, "c": 27.43, "alpha": 89.6, "beta": 89.55, "gamma": 60.66}, "sites": [["Ba", "1a", 0, 0, 0], ["Ba", "1a", 0.3371, 0.3324, 0.8302], ["La", "1a", 0.0071, 0.0028, 0.7458], ["La", "1a", 0.3302, 0.3289, 0.0854], ["La", "1a", 0.3315, 0.3363, 0.5829], ["La", "1a", 0.3317, 0.3336, 0.3339], ["La", "1a", 0.6609, 0.6683, 0.1668], ["La", "1a", 0.6655, 0.6666, 0.4169], ["La", "1a", 0.6657, 0.6725, 0.6672], ["La", "1a", 0.6698, 0.6644, 0.9137], ["La", "1a", 0.9972, 0.0006, 0.2507], ["La", "1a", 0.998, 0.0009, 0.4997], ["Cr", "1a", 0.0014, 0.9983, 0.1267], ["Cr", "1a", 0.3305, 0.3364, 0.2095], ["Cr", "1a", 0.333, 0.3339, 0.9585], ["Cr", "1a", 0.3332, 0.3345, 0.4579], ["Cr", "1a", 0.3383, 0.3312, 0.7056], ["Cr", "1a", 0.6664, 0.6679, 0.2918], ["Cr", "1a", 0.6672, 0.6668, 0.7894], ["Cr", "1a", 0.6666, 0.6681, 0.5408], ["Cr", "1a", 0.9978, 0.0045, 0.6226], ["Cr", "1a", 0.9999, 0.001, 0.3748], ["Ti", "1a", 0.0001, 0.9991, 0.8736], ["Ti", "1a", 0.6608, 0.6701, 0.0416], ["O", "1a", 0.0277, 0.4853, 0.0105], ["O", "1a", 0.0495, 0.4772, 0.5116], ["O", "1a", 0.0939, 0.2425, 0.4157], ["O", "1a", 0.1185, 0.2145, 0.9158], ["O", "1a", 0.1421, 0.7168, 0.4285], ["O", "1a", 0.1592, 0.685, 0.9199], ["O", "1a", 0.1813, 0.6274, 0.654], ["O", "1a", 0.188, 0.6179, 0.156], ["O", "1a", 0.2343, 0.1008, 0.6638], ["O", "1a", 0.2352, 0.1005, 0.1678], ["O", "1a", 0.2855, 0.8567, 0.5699], ["O", "1a", 0.3207, 0.8418, 0.0801], ["O", "1a", 0.3644, 0.818, 0.841], ["O", "1a", 0.382, 0.8107, 0.3455], ["O", "1a", 0.4265, 0.5772, 0.2498], ["O", "1a", 0.4409, 0.5696, 0.7447], ["O", "1a", 0.477, 0.0495, 0.2624], ["O", "1a", 0.5, 0.0142, 0.7513], ["O", "1a", 0.5207, 0.9646, 0.9933], ["O", "1a", 0.5236, 0.4787, 0.0025], ["O", "1a", 0.5237, 0.9536, 0.4871], ["O", "1a", 0.5745, 0.4288, 0.4987], ["O", "1a", 0.6182, 0.1921, 0.4041], ["O", "1a", 0.6559, 0.1738, 0.9124], ["O", "1a", 0.7099, 0.1504, 0.1787], ["O", "1a", 0.7156, 0.1498, 0.6755], ["O", "1a", 0.7588, 0.9111, 0.5813], ["O", "1a", 0.7715, 0.8861, 0.0869], ["O", "1a", 0.8077, 0.3864, 0.5942], ["O", "1a", 0.8198, 0.3682, 0.0932], ["O", "1a", 0.8533, 0.2997, 0.8249], ["O", "1a", 0.8573, 0.286, 0.321], ["O", "1a", 0.8567, 0.8103, 0.8337], ["O", "1a", 0.9082, 0.762, 0.3327], ["O", "1a", 0.9489, 0.5277, 0.2381], ["O", "1a", 0.9676, 0.5049, 0.7386]]}}, "values": {"formation_energy_eV_per_atom": -3.225, "energy_above_hull_meV_per_atom": 10, "band_gap_eV": 2.45, "density_g_per_cm3": 6.63, "volume_Å3_per_atom": 11.93, "magnetic_order": "ferrimagnetic", "kind_of_order_is_decided_in_this_method": true, "net_moment_μB_per_formula_unit": 0.0, "dimensions_of_bonding": 3, "is_polar": true, "nearest_neighbours_Å": {"Ti–O": 1.92, "Cr–O": 1.97, "La–O": 2.43, "Ba–O": 2.65}, "neighbours": {"Ba1 and Ba2": "12 O at 2.65 to 2.90 Å [BaO₁₂ cuboctahedron]", "La1, La6 and La7": "12 O at 2.45 to 3.10 Å [distorted LaO₁₂ cuboctahedron]", "La2, La3, La4, La5 and La9": "9 O (3 at 2.43 and 6 at 2.74 to 2.78 Å) [3 more O at 3.12 Å]", "La8 and La10": "9 O at 2.45 to 2.79 Å [3 more O at 3.11 Å]", "Cr1, Cr2, Cr3, Cr4, Cr5, Cr6, Cr7, Cr8, Cr9 and Cr10": "6 O at 1.97 to 2.00 Å [CrO₆ octahedron, angles 86 to 96°]", "Ti1 and Ti2": "6 O at 1.92 to 2.00 Å [TiO₆ octahedron, angles 86 to 95°]", "O1, O2, O3, O7 and O8": "2 Cr at 1.98 Å (160° apart) and 3 La (1 at 2.43 and 2 at 2.74 to 2.79 Å)", "O4 and O5": "2 Cr at 1.97 to 1.98 Å (161° apart) and 3 La at 2.45 to 2.78 Å", "O6": "1 Cr at 1.99 Å, 1 Ti at 1.99 Å (Cr–O–Ti 165°), 2 La at 2.51 and 3.04 Å and 2 Ba at 2.78 and 2.84 Å", "O9 and O12": "1 Ti at 1.92 to 1.94 Å, 1 Cr at 1.99 to 2.00 Å (Ti–O–Cr 172°), 2 Ba at 2.65 to 2.90 Å and 2 La at 2.69 to 2.87 Å", "O10": "2 Cr at 1.98 Å (160° apart), 3 La (1 at 2.45, 1 at 2.67 and 1 at 3.10 Å) and 1 Ba at 2.83 Å", "O11": "1 Cr at 1.99 Å, 1 Ti at 2.00 Å (Cr–O–Ti 161°), 3 La (1 at 2.47, 1 at 2.69 and 1 at 3.08 Å) and 1 Ba at 2.87 Å"}, "shortest_distances_of_other_pairs_Å": {"La–Cr": 3.28, "Ba–Cr": 3.34, "La–Ti": 3.38, "Ba–Ti": 3.39, "La–La": 3.85, "Cr–Cr": 3.89, "Cr–Ti": 3.91, "Ba–La": 3.91}, "lowest_mixture_of_other_formulas": [{"formula": "LaCrO3", "space_group": "Pnma", "share_of_atoms": 0.833, "formation_energy_eV_per_atom": -3.199, "structure_is_from": "the Materials Project"}, {"formula": "BaTiO3", "space_group": "R3m", "share_of_atoms": 0.167, "formation_energy_eV_per_atom": -3.412, "structure_is_from": "the Materials Project"}], "energy_above_that_mixture_meV_per_atom": 10}, "notes_on_the_results": {"notes": ["DFT reaches this structure both by itself and after a learned potential has taken the relaxation's first steps. No distortion of lower symmetry was looked for, except any that an order of spins or orbitals brings, so the crystal may be unstable against one.", "The crystal's relaxation began in space group P1 with 60 atoms in the primitive cell, and ended within 0.03 Å of the higher symmetry of space group P3.", "Through its 12 O, Ba1 shares faces with 6 La, 5 Cr and 3 Ti, and corners with 9 Ba and 3 La. Through its 12 O, Ba2 shares faces with 6 La, 4 Cr and 4 Ti, and corners with 9 Ba and 3 La. Through its 9 to 12 O, each La shares faces with 0 to 6 Ba, 0 to 3 La, 1 to 7 Cr and 0 to 4 Ti, edges with 0 to 6 La and 0 to 6 Cr, and corners with 0 to 3 Ba and 3 to 12 La. Through its 6 O, each Cr shares faces with 0 to 4 Ba and 2 to 5 La, edges with 0 to 6 La, and corners with 0 to 6 Cr (Cr–O–Cr 160 to 161°) and 0 to 6 Ti. Through its 6 O, Ti1 shares faces with 4 Ba and 4 La, and corners with 6 Cr. Through its 6 O, Ti2 shares faces with 3 Ba and 5 La, and corners with 6 Cr.", "No other structure of this formula was found to lie lower.", "Its opposed Cr moments are equal, as in an antiferromagnet, and it counts as ferrimagnetic only because no symmetry relates their sites.", "Occupations of the d shells' natural orbitals, out of 1 for each spin, with U = 1 eV on Cr and 1.4 eV on Ti: Cr5, majority 0.98 × 3, 0.30 × 2 and minority 0.24 × 2, 0.11 × 2, 0.10; Cr2, majority 0.98 × 3, 0.30 × 2 and minority 0.24 × 2, 0.11 × 3; Cr1, majority 0.98 × 3, 0.30 × 2 and minority 0.24 × 2, 0.11, 0.10 × 2; Cr3, majority 0.98 × 3, 0.30 × 2 and minority 0.24 × 2, 0.11 × 3. Other sites are left out.", "Whether the band gap is direct is left open, since the calculated cell is nearly 6 copies of a smaller one, whose bands it folds together."]}, "run_times": {"relaxation_and_ground_state": ["The learned potential PET-OMat, first guess at the structure, which DFT may not use (60 atoms): 17 s on 4 vCPUs (AMD EPYC).", "r²SCAN+U single point, 61 runs: from 30 s (60 atoms, 16 k-points, spin-polarised, light settings) to 4.8 min (120 atoms, 16 k-points, spin-polarised, light settings) on 16 vCPUs, summing to 90 min.", "r²SCAN+U relaxation, 8 runs (spin-polarised): from 2.8 min (60 atoms, 16 k-points, 9 steps) to 19 min (120 atoms, 16 k-points, 11 steps) on 16 vCPUs (AMD EPYC), summing to 44 min.", "r²SCAN+U relaxation (120 atoms, 49 k-points, spin-polarised, 2 steps): 4.2 min on 32 vCPUs (AMD EPYC).", "r²SCAN+U single point with band energies, 2 runs (60 atoms, 98 k-points, spin-polarised): 7.2 min (bands at 76 k-points) and 7.6 min (bands at 77 k-points) on 16 vCPUs (AMD EPYC).", "Together these used 42 vCPU-hours."]}}